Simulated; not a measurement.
{"title": "A matched pair for the selective deposition of Ru: RuO₄, with butanal as the inhibitor, on Ru(0001) and on SiOCH", "precursor": "RuO₄ [ruthenium tetroxide]", "inhibitor": "butanal", "co-reactant": "H₂ [hydrogen]", "series": ["Selective deposition: each precursor, after butanal, on two surfaces. The first is bare Ru(0001), and the second is methylated amorphous SiO₂ (a model of SiOCH), with 2.8 Si–CH₃ and 1.4 OH per nm²", "Selective deposition: RuO₄ [ruthenium tetroxide], after each inhibitor, on two surfaces. The first is bare Ru(0001), and the second is methylated amorphous SiO₂ (a model of SiOCH), with 2.8 Si–CH₃ and 1.4 OH per nm²"], "method": "Plane-wave PAW DFT, on periodic slabs. Learned potentials quenched any glass and proposed the poses and paths, and r²SCAN+rVV10 refined the lowest, so it gives the structures, bond lengths and charges. The other functionals' energies are single points on those structures, with hybrids only where the slab has a gap. A lower pose or path may exist, and only a few sorts of first reaction were searched. On a layer those were up to three sorts at what is left of the surface, and one attack on the inhibitor.", "known_errors": "Such calculations failed our test of whether they predict a measured selectivity. A kinetic rule, which we fixed beforehand, turned their energies into a call of growth on one surface, on the other, or with no selectivity. It was right for 22 of 50 published cases (44%), where always saying “no selectivity” is right for 25. Of the 25 selective cases it got 6 and had 3 backwards, and it called 9 of the other 25 selective. Where all the functionals agreed it was right for 19 of 38. On 24 further cases it got 11, as does that same guess. This tests the slabs, the energies and that rule together, and says nothing of any one energy's accuracy. The simpler comparisons of rates that are given here weren't tested themselves, and neither they nor the methods' agreement should be read as a forecast of whether or where a film grows. Each surface is one small, ideal patch, which is taken to stay as it is. A rate is that of the most reactive site that was found, however scarce, so a face with few such sites can seem as reactive as one with many. Steps, grain boundaries, dirt, later reactions, the precursor's decomposition in the gas and the growth of nuclei are left out, so a ratio of first steps' rates isn't a film's selectivity. This method's transition states missed our check against measurements: r²SCAN+rVV10 put 18 of 19, mostly of small molecules on silicon and metals, lower against the gas than experiments do, and was off by 0.38 eV on average (76% of their mean size, or 3.7 decades in a rate at 250 °C), and rev-vdW-DF2 by 0.30 eV (59%). A second check judged r²SCAN+rVV10's mean errors by pass marks that we fixed beforehand. Its measurements are mostly of small molecules, and its desorptions mostly of weakly bound ones, near 200 K. The 55 free-energy barriers to desorption from metals were 22% off, mostly too high, which passes, but is no better than guessing one value for all (rev-vdW-DF2 was 30% off, mostly too low, and misses). Without Au and Ag r²SCAN+rVV10's error is 32%, which would miss. The 31 on bare oxides and graphite were 18% off, which passes (rev-vdW-DF2 was 29% off, and misses). The 20 prefactors of desorption were 1.5 decades off, mostly too high, which only just passes, but is no better than guessing one value for all. The 16 free-energy barriers to a first reaction on metals were 26% off, mostly too low, which misses (rev-vdW-DF2 was 26% off, mostly too low, and misses). The 14 free-energy barriers to a layer's decomposition on metals were 51% off, mostly too high, which misses, and is no better than guessing one value for all (rev-vdW-DF2 was 50% off, and misses). The worst was four times too high, in a perfect layer that left its fragments no free site, and 3 more layers gave no value. The 10 chances that a precursor reacts at a collision were 4.2 decades off, too high in 8, which misses, and is no better than guessing one value for all (rev-vdW-DF2 was 4.0 decades off, too high in 8, and misses). About half of those references are our estimates from the dose that saturates a face, whereas the calculation is for its best site. The 12 chances that H₂ or CH₄ reacts at a collision with a metal were 1.6 decades off, too high in 12, which passes (rev-vdW-DF2 was 1.0 decades off, too high in 10, and passes). The 43 full layers' densities were 27% off, which misses. On metals the outcome was right for 42 of 43 molecules that react on heating, and 18 of 27 that leave whole, which misses. Another 5 of its slowest cases hadn't ended. No rate was checked for a precursor of Mo, Ru or Hf, on a native oxide, or for any precursor on a layer. The SiOCH slab may not be in its lowest form. ", "definitions": "Energies are electronic ones, in eV, with no zero-point term. A binding energy, a top and a reaction energy count from the surface and the molecule apart, and are negative where they lie lower. A reaction's top is its highest saddle, or what stands in for one, and its products may lie higher still. Its barrier is that top above the whole molecule's bound state, as it's given. No barrier was searched between that state and the gas or a path's start, so the desorption barrier is taken as the binding's size. A reaction's values are those of the site where its path was followed, and its product may lie lower at another. A table of the fastest reaction's rates takes each method's own fastest at each temperature. But on a layer each reaction's way in from the gas was followed too, and gives the top where it's the harder step. A layer's loss counts from the intact layer, with any co-reactant apart. It's that of one of the better-held molecules, so a weaker one may go sooner, and the last ones later. A method that has no value for it is given r²SCAN+rVV10's in the fates. Those and the uptakes are a freshly dosed layer's, before any co-reactant. A star marks what is bound to the surface, and ·H a molecule or ligand that has taken up a hydrogen.", "rates": {"about": "Rates are by transition-state theory, from each named method's energies on r²SCAN+rVV10's structures, with a value for each temperature. The spread is the range of the methods' logarithms. rev-vdW-DF2 and optB88-vdW are close kin, so their agreement shows little. Gases are ideal, with their translation, rigid rotation, symmetry number and spin. Calculated vibrations are r²SCAN+rVV10's harmonic ones, of the whole molecule and of the surface's light atoms that it engages. A small imaginary one counts as real, and any under 50 cm⁻¹ is raised to that. Vibrations from the clean face are r²SCAN+rVV10's harmonic ones for the same sort of state without the inhibitor, so they leave out any entropy that crowding takes. Estimated vibrations come from a rule of ours, which turns a gas's rigid motions into soft vibrations and is fitted to calculated ones, so their prefactors are only typical ones. On 919 calculated states, most of them outside that fit, it misses the free energy's thermal part by 12% on average (about 13-fold in a rate at 280 °C), and by far more with bulky ligands, so it's shifted to match a like calculated state where there is one. Every site is taken to cover 0.2 nm², to match the calculated one, to ignore its neighbours and to trap each molecule that strikes it while it's empty. Desorption follows from that by detailed balance. “At once” marks a constant over kT/h, about 10¹³ s⁻¹, where this theory fails and no spread is given. A reaction's rate is how fast an unreacted site is converted for good, if that were its only reaction. A product can fall back until its by-product leaves, or until a further step uses it up, which is assumed to take a second. Only the time that a site spends unreacted is counted, unless a reaction's note says otherwise, so a rate can exceed that step's. A reaction with no barrier, whose product lies below the bound molecule, is taken straight from the gas, with no wait as that molecule, so its rate is an upper limit. A layer's group that leaves as a molecule counts as lost only once it's in the gas. An H atom that splits off an arriving molecule on a metal is assumed not to return. The rate includes the wait for a molecule, so it can't exceed the collisions, and methods that all reach that limit may still differ on the barrier. Tunnelling, other conformers and a weakly bound molecule's free gliding are left out, so the spread isn't the whole error. These are single steps on an ideal face, and not rates of growth.", "celsius": [150, 250, 350], "pressures_Pa": {"precursor": 10, "inhibitor": 100, "co-reactant": 100}}, "surfaces": {"Ru(0001)": {"is": "bare Ru(0001)", "work_function_eV": {"r²SCAN+rVV10": 5.15}}, "SiOCH": {"is": "methylated amorphous SiO₂ (a model of SiOCH), with 2.8 Si–CH₃ and 1.4 OH per nm²", "note": "This is one patch of 1.5 nm² of one glass, whose sites differ from each other and from other patches'. It has strained small rings, and hollows about 5 Å deep. Its methyls are all on top, where a real low-k film also has them inside, and often pores.", "slab's_band_edges_from_the_vacuum_eV": {"r²SCAN+rVV10": {"highest_filled": -7.73, "lowest_empty": -1.43}, "HSE06-D3(BJ)": {"highest_filled": -8.57, "lowest_empty": -1.24}}}}, "precursor_on_the_clean_surfaces": {"Ru(0001)": {"cell": "1.01 nm², 64 atoms before the gas, 3×3 k-points and 540 eV", "doubts": ["Some of these results are doubtful; see the notes after them."], "whole_molecule": {"held_by": "9 bonds between its O and the face's Ru and 1 bond between its Ru and the face's Ru", "shortest_distances_Å": {"its O to the face's Ru": 2.13, "its Ru to the face's Ru": 2.78}, "its_most_stretched_bond": "Ru–O, by 17%", "bader_charge_of_the_bound_molecule_e": -1.9, "binding_energy_eV": {"r²SCAN+rVV10": -4.76, "rev-vdW-DF2": -4.09, "optB88-vdW": -4.15, "spread": "0.67 eV (14%)"}, "vibrations": "calculated", "desorption": {"log10_prefactor_per_second_at_250_C": 16.8, "log10_rate_constant_per_second": {"r²SCAN+rVV10": [-39.2, -28.5, -21.2], "rev-vdW-DF2": [-31.1, -21.9, -15.7], "optB88-vdW": [-31.9, -22.5, -16.2], "spread": [8.1, 6.6, 5.5]}}}, "fastest_reaction_by_r²SCAN+rVV10_at_250_C": {"equation": "RuO₄ → RuO₃* + O*", "doubts": ["Some of these results are doubtful; see the notes after them."], "sort": "scission of its Ru–O bond", "lengths_at_its_top_Å": {"Ru–O, parting": 2.31}, "bader_charge_of_the_gas's_atoms_at_its_end_e": -2.4, "reaction_energy_eV": {"r²SCAN+rVV10": -5.64, "rev-vdW-DF2": -4.83, "optB88-vdW": -4.86, "spread": "0.81 eV (14%)"}, "vibrations": "calculated", "notes_on_the_results": {"doubts": ["One of its bonds parts where no saddle was located, so its saddle is that of another stage.", "Its reaction energy is that of a lower form of the product, to which no way was calculated."]}}, "notes_on_the_results": {"doubts": ["The search for poses also met a reacted state (RuO₄ → RuO₂* + O* + O*) at about -6.7 eV in r²SCAN+rVV10, below the bound molecule and every product on the surface that is given. No path to it is given, so the molecule may be held more firmly than these values and rates suggest.", "One of its paths starts from a minimum at about -5.3 eV in r²SCAN+rVV10, which lies below the bound molecule but wasn't counted as whole. A molecule that settles there is held more firmly, and may face higher barriers, than is given."]}}, "SiOCH": {"cell": "1.45 nm², 109 atoms before the gas, 1×1 k-points and 540 eV", "doubts": ["Some of these results are doubtful; see the notes after them."], "whole_molecule": {"held_by": "1 hydrogen bond between its O and the face's H", "shortest_distances_Å": {"its O to the face's H": 2.04}, "bader_charge_of_the_bound_molecule_e": -0.03, "binding_energy_eV": {"r²SCAN+rVV10": -0.6, "rev-vdW-DF2": -0.48, "optB88-vdW": -0.69, "HSE06-D3(BJ)": -0.7, "ωB97M-V": -0.58, "spread": "0.22 eV (37%)"}, "vibrations": "calculated", "desorption": {"log10_prefactor_per_second_at_250_C": 15.4, "log10_rate_constant_per_second": {"r²SCAN+rVV10": [9.5, 10.7, 11.4], "rev-vdW-DF2": [11.0, 11.9, 12.5], "optB88-vdW": [8.5, 9.8, 10.7], "HSE06-D3(BJ)": [8.4, 9.8, 10.6], "ωB97M-V": [9.8, 10.9, 11.6], "spread": [2.6, 2.1, 1.9]}}}, "fastest_reaction_by_r²SCAN+rVV10_at_250_C": {"equation": "C–H* + RuO₄ → C–(RuO₄·H)*", "doubts": ["Some of these results are doubtful; see the notes after them."], "sort": "addition of the face's C–H to two of its oxo ligands", "lengths_at_its_top_Å": {"C–H, parting": 1.49, "H–O, forming": 1.12, "O–C, forming": 2.27}, "bader_charge_of_the_gas's_atoms_at_its_end_e": -1.21, "reaction_energy_eV": {"r²SCAN+rVV10": -1.36, "rev-vdW-DF2": -1.07, "optB88-vdW": -1.23, "HSE06-D3(BJ)": -2.16, "ωB97M-V": -2.54, "spread": "1.47 eV (108%)"}, "vibrations": "calculated", "log10_prefactor_per_second_at_250_C": 11.5, "notes_on_the_results": {"doubts": ["Its reaction energy is that of a lower form of the product, to which no way was calculated."]}}, "other_reactions": [{"equation": "O–H* + RuO₄ → O–RuO₃(OH)*", "r²SCAN+rVV10": {"reaction_energy_eV": 0.54}, "notes_on_the_results": {"doubts": ["At 250 °C its product mostly falls back."]}}], "notes_on_the_results": {"doubts": ["The search for poses also met a reacted state at about -1.7 eV in r²SCAN+rVV10, below the bound molecule and every product on the surface that is given. No path to it is given, so the molecule may be held more firmly than these values and rates suggest."]}}}, "inhibitor_on_the_clean_surfaces": {"Ru(0001)": {"cell": "1.01 nm², 64 atoms before the gas, 3×3 k-points and 540 eV", "whole_molecule": {"held_by": "2 bonds between its C and the face's Ru, 2 bonds between its O and the face's Ru and 1 bond between its H and the face's Ru", "shortest_distances_Å": {"its C to the face's Ru": 2.16, "its O to the face's Ru": 2.12, "its H to the face's Ru": 1.82}, "its_most_stretched_bond": "C–O, by 12%", "bader_charge_of_the_bound_molecule_e": -0.56, "binding_energy_eV": {"r²SCAN+rVV10": -1.67, "rev-vdW-DF2": -1.35, "optB88-vdW": -1.28, "spread": "0.39 eV (23%)"}, "vibrations": "calculated", "desorption": {"log10_prefactor_per_second_at_250_C": 18.3, "log10_rate_constant_per_second": {"r²SCAN+rVV10": [-1.5, 2.3, 4.8], "rev-vdW-DF2": [2.2, 5.3, 7.4], "optB88-vdW": [3.1, 6.0, 8.0], "spread": [4.6, 3.7, 3.2]}}}, "fastest_reaction_by_r²SCAN+rVV10_at_250_C": {"equation": "butanal → C₄H₇O* + H*, by C–H scission", "doubts": ["Some of these results are doubtful; see the notes after them."], "sort": "scission of one of its C–H bonds", "lengths_at_its_top_Å": {"C–H, parting": 1.49}, "bader_charge_of_the_gas's_atoms_at_its_end_e": -0.89, "reaction_energy_eV": {"r²SCAN+rVV10": -2.26, "rev-vdW-DF2": -1.88, "optB88-vdW": -1.74, "spread": "0.52 eV (23%)"}, "vibrations": "calculated", "log10_prefactor_per_second_at_250_C": 13.0, "notes_on_the_results": {"doubts": ["Its reaction energy is that of a lower form of the product, to which no way was calculated."]}}}, "SiOCH": {"cell": "1.45 nm², 109 atoms before the gas, 1×1 k-points and 540 eV", "whole_molecule": {"held_by": "1 hydrogen bond between its O and the face's H", "shortest_distances_Å": {"its O to the face's H": 1.72}, "bader_charge_of_the_bound_molecule_e": 0.03, "binding_energy_eV": {"r²SCAN+rVV10": -0.84, "rev-vdW-DF2": -0.8, "optB88-vdW": -1.0, "HSE06-D3(BJ)": -0.9, "ωB97M-V": -0.87, "spread": "0.20 eV (24%)"}, "vibrations": "calculated", "desorption": {"log10_prefactor_per_second_at_250_C": 17.4, "log10_rate_constant_per_second": {"r²SCAN+rVV10": [8.7, 10.3, 11.5], "rev-vdW-DF2": [9.2, 10.8, 11.8], "optB88-vdW": [6.7, 8.8, 10.1], "HSE06-D3(BJ)": [8.0, 9.8, 11.0], "ωB97M-V": [8.3, 10.1, 11.2], "spread": [2.5, 2.0, 1.7]}}}, "fastest_reaction_by_r²SCAN+rVV10_at_250_C": {"equation": "O–H* + butanal → O–(butanal·H)*", "sort": "addition of the face's O–H across its C=O bond", "lengths_at_its_top_Å": {"O–H, parting": 1.73, "H–O, forming": 1.01, "C–O, forming": 2.22}, "bader_charge_of_the_gas's_atoms_at_its_end_e": 0.02, "reaction_energy_eV": {"r²SCAN+rVV10": -0.83, "rev-vdW-DF2": -0.73, "optB88-vdW": -0.87, "HSE06-D3(BJ)": -0.9, "ωB97M-V": -0.85, "spread": "0.17 eV (20%)"}, "vibrations": "calculated", "log10_prefactor_per_second_at_250_C": 12.2}, "other_reactions": [{"equation": "butanal → C₄H₈O(CH₃)*, with what it took from the face in brackets", "r²SCAN+rVV10": {"reaction_energy_eV": -1.7}}]}}, "inhibitor_layers": {"Ru(0001)": {"form": "a layer of C₄H₇O from butanal, held by C–Ru and O–Ru bonds (butanal → C₄H₇O* + ½ H₂)", "molecules_in_the_cell": 6, "molecules_per_nm2": 3.8, "height_Å": 4.8, "bonds_to_the_face": {"C–Ru": {"for_each_molecule": 3.0, "mean_Å": 2.32}, "O–Ru": {"for_each_molecule": 1.5, "mean_Å": 2.18}}, "share_of_the_face_hidden_from_above": 0.96, "widest_opening_from_above_Å": 0.7, "widest_opening_with_one_missing_Å": 2.8, "energy_of_adding_the_first_eV": {"r²SCAN+rVV10": -1.62, "rev-vdW-DF2": -1.35, "optB88-vdW": -1.27, "spread": "0.35 eV (22%)"}}, "SiOCH": {"no_layer": "No layer was built, since by r²SCAN+rVV10 the whole molecule leaves within a second even at 100 °C, and no reaction that was found would leave a lasting product within an hour at 1 kPa and up to 400 °C."}}, "precursor_on_a_full_layer": {"Ru(0001)": {"cell": "1.57 nm², with 172 atoms in the slab and its layer, 2×2 k-points and a cutoff of 540 eV", "doubts": ["Some of these results are doubtful; see the notes after them."], "whole_molecule": {"held_by": "the charge that it has traded with the surface, with no bond or hydrogen bond, going by distances", "shortest_distances_Å": {"its O to an inhibitor's H": 2.32}, "height_of_its_Ru_above_the_undisturbed_layer's_highest_heavy_atom_Å": 0.8, "bader_charge_of_the_bound_molecule_e": -0.55, "binding_energy_eV": {"r²SCAN+rVV10": -1.1, "rev-vdW-DF2": -0.91, "optB88-vdW": -1.09, "spread": "0.19 eV (17%)"}, "vibrations": "estimated", "desorption": {"log10_prefactor_per_second_at_250_C": 15.4, "log10_rate_constant_per_second": {"r²SCAN+rVV10": [3.6, 5.9, 7.4], "rev-vdW-DF2": [5.8, 7.7, 8.9], "optB88-vdW": [3.7, 6.0, 7.5], "spread": [2.2, 1.8, 1.5]}}}, "other_reactions": [{"equation": "[C₄H₆O]H* + RuO₄ → [C₄H₆O]ORuO₂(OH)*, where the inhibitor's group is in square brackets", "doubts": ["Some of these results are doubtful; see the notes after them."], "r²SCAN+rVV10": {"reaction_energy_eV": -2.44}, "notes_on_the_results": {"doubts": ["The single point of the reaction's top lies 0.11 eV below the run that made its structure, so the two are probably in different electronic states."]}}], "notes_on_the_results": {"doubts": ["The whole precursor binds more strongly once it has entered between the inhibitors, which is listed as a reaction.", "The bound precursor is partly or wholly an ion, with no bond to the face or the layer. Such ions repel, so this binding holds only for about one to a cell, and doesn't show that they would fill the sites. No hybrid checked that transfer of charge, which semilocal functionals tend to overstate."]}}}, "precursor_on_a_layer_with_one_molecule_missing": {"Ru(0001)": {"cell": "1.57 nm², with 160 atoms in the slab and its layer, 2×2 k-points and a cutoff of 540 eV", "not_searched": ["No further reaction was searched, since in the learned potential the precursor reacts freely with the face itself."], "whole_molecule": {"held_by": "bonding of its O to the face's Ru and bonding of its Ru to the face's Ru", "shortest_distances_Å": {"its O to the face's Ru": 1.91}, "height_of_its_Ru_above_the_undisturbed_layer's_highest_heavy_atom_Å": -1.6, "bader_charge_of_the_bound_molecule_e": -1.44, "binding_energy_eV": {"r²SCAN+rVV10": -4.34, "rev-vdW-DF2": -3.72, "optB88-vdW": -3.85, "spread": "0.62 eV (14%)"}, "vibrations": "estimated", "desorption": {"log10_prefactor_per_second_at_250_C": 17.7, "log10_rate_constant_per_second": {"r²SCAN+rVV10": [-33.7, -23.9, -17.2], "rev-vdW-DF2": [-26.4, -17.9, -12.2], "optB88-vdW": [-27.9, -19.2, -13.3], "spread": [7.3, 6.0, 5.0]}}}, "fastest_reaction_by_r²SCAN+rVV10_at_250_C": {"equation": "RuO₄ → its products* (Ru–O parted)", "doubts": ["Some of these results are doubtful; see the notes after them."], "sort": "the reaction of a pose as DFT relaxed it", "reaction_energy_eV": {"r²SCAN+rVV10": -4.5, "rev-vdW-DF2": -3.86, "optB88-vdW": -4.0, "spread": "0.64 eV (14%)"}, "vibrations": "estimated", "notes_on_the_results": {"doubts": ["No barrier was found on the path to its product, so its rate is an upper limit.", "That nothing hinders its way from the gas is the learned potential's finding alone."]}}}}, "comparison": {"about": "These are calculated steps on ideal slabs, and no forecast of whether or where a film grows, even where the methods agree. A rule that we built on such steps called 22 of 50 published cases of selective deposition rightly (44%), where always saying “no selectivity” gets 25. What follows comes from the same states as the rates above. The precursor's uptake is how often an empty site gains it for at least a second. Where the bound molecule stays that long, every collision is assumed to count, less any that a calculated saddle before that state turns back. Otherwise it's the collisions times the chance of its likeliest reaction that leaves its central atom there. It has a range where a product can fall back or carry that atom off, or where the whole molecule, if it ignored its neighbours, would fill most sites but leaves within a second, as the further step that uses that state up takes a second or no time. Where r²SCAN+rVV10 has a by-product leave within that second, its calculated exit is the further step, and gives no range. By our own criterion the inhibitor stays where a lone molecule takes the layer's form within 100 s at 100 Pa, and then can't return to the gas within a second. A form that loses an H to a metal, or an acidic one to a bare metallic nitride's N or a metal's adsorbed O (whose hop to the metal is assumed), stays instead unless it's over 0.2 eV uphill in free energy, with that H adsorbed or gone as H₂ at 0.1 Pa, and always where we lack the H's energy. The layer is then taken to be complete, unless heat removes one of its molecules, or takes one over the top of a scission on a metal (other than a β hydrogen's), within a second, which may only thin it, and the precursor then has no rate. Nor has it where a form that wouldn't last crosses such a top, or loses one of two fragments other than H, sooner than it returns to the gas. Otherwise, where no form stays the surface is taken to be clean, though a few molecules may still break there, and where only another form does, whose layer wasn't calculated, the precursor has no rate. A layer is full by our own cut-off on what a further molecule gains, and a missing molecule's site is as it was before the inhibitor came. Further bonds, cross-links and reactions of a molecule's leftover ligands are left out, and only a few sorts of loss were searched. A form that has given off a by-product is assumed not to return, though on a hydroxylated oxide it might, by taking a neighbouring OH's proton.", "the_inhibitor's_fate": {"Ru(0001)": {"note": "These leave out its decomposition, which has no calculated rate.", "r²SCAN+rVV10": ["stays unless it decomposes", "stays unless it decomposes", "stays unless it decomposes"], "rev-vdW-DF2": ["stays unless it decomposes", "stays unless it decomposes", "stays unless it decomposes"], "optB88-vdW": ["stays unless it decomposes", "stays unless it decomposes", "stays unless it decomposes"]}, "SiOCH": {"r²SCAN+rVV10": ["reacts too slowly to stay", "reacts too slowly to stay", "reacts too slowly to stay"], "rev-vdW-DF2": ["reacts too slowly to stay", "reacts too slowly to stay", "reacts too slowly to stay"], "optB88-vdW": ["reacts too slowly to stay", "reacts too slowly to stay", "reacts too slowly to stay"], "HSE06-D3(BJ)": ["reacts too slowly to stay", "reacts too slowly to stay", "reacts too slowly to stay"], "ωB97M-V": ["reacts too slowly to stay", "reacts too slowly to stay", "reacts too slowly to stay"]}}, "log10_of_the_precursor's_uptake_on_Ru(0001)_over_that_on_SiOCH": {"without the inhibitor": {"r²SCAN+rVV10": [13.2, 11.5, 10.2], "rev-vdW-DF2": [13.8, 11.9, 10.6], "optB88-vdW": [12.0, 10.5, 9.5], "spread": [1.8, 1.4, 1.1]}}, "at_250_C": {"the inhibitor": "By r²SCAN+rVV10, on Ru(0001) the inhibitor stays unless it decomposes, and on SiOCH it reacts too slowly to stay. On Ru(0001) no rate is given for the layer's loss by heat or H₂. The film's own surface is like Ru(0001), so in this model further doses of the inhibitor would fare on the film as they do there.", "without the inhibitor": "By r²SCAN+rVV10, on Ru(0001) the precursor binds by 4.8 eV and stays, and is assumed to be taken up at every collision, which is an upper limit, as any barrier on its way in is left out. On SiOCH the precursor is taken up by reacting (C–H* + RuO₄ → C–(RuO₄·H)*), at about 10^-7 s⁻¹. On SiOCH a reaction whose path wasn't found could be faster. Its calculated uptake is at least tenfold faster on Ru(0001) by all 3 methods."}}, "run_times": {"about": "Measured hours of all the calculations that this pair draws on, most of which other records share. A card is a GPU.", "programs": ["dft", "dft", "PET-MAD-S 1.6.0", "simple-dftd3 1.7"], "r²SCAN+rVV10": {"core_hours": 1777.47}, "rev-vdW-DF2": {"core_hours": 285.55}, "optB88-vdW": {"core_hours": 232.84}, "HSE06-D3(BJ)": {"core_hours": 0.12, "card_hours": 0.08}, "ωB97M-V": {"core_hours": 0.29, "card_hours": 0.18}, "searches, and other runs": {"core_hours": 420.99, "card_hours": 0.2}}}